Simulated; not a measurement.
{"formula": "Zn2PN3", "space_group": "Cmc2_1", "property": "phonon-limited carrier mobility", "of": {"carriers": "holes"}, "method": {"name": "Iterated Boltzmann equation with all phonons and electron–phonon matrix elements in PBEsol at the structure given, dipoles and quadrupoles included, on bands that our own script fitted to HSE06's, without spin–orbit coupling", "program": "ABINIT 10.8.3, and our DFT code for HSE06's bands", "known_error": "It leaves out defects, dopants and two-phonon scattering, and in our tests on ten mobilities it gave 0.7 to 3.2 times the measured value, and typically 1.7 times."}, "notes": ["The conductivity mass is the harmonic mean over three axes.", "Values without an axis are means over directions.", "The remaining notes are on the crystal's structure and ground state.", "The gap in r²SCAN is typically 20 to 30% too narrow, by our tests."], "caution": "Some of these results are doubtful; see the notes after them.", "structure": {"cell": {"a": 9.329, "b": 5.448, "c": 4.931}, "sites": [["Zn", "8b", 0.1649, 0.1593, 0], ["P", "4a", 0, 0.3401, 0.4871], ["N", "4a", 0, 0.3811, 0.8335], ["N", "8b", 0.1445, 0.1958, 0.4043]], "relaxed_in": "r²SCAN", "starting_structure": "a calculated one from the Materials Project"}, "values": {"drift_mobility_300K_cm2_per_V_s": 71, "drift_mobility_by_axis_300K_cm2_per_V_s": {"a": 88, "b": 83, "c": 41}, "weighted_mobility_300K_cm2_per_V_s": 140, "diffusion_coefficient_300K_cm2_per_s": 1.8, "momentum_relaxation_time_300K_fs": 36, "acoustic_branches_share_of_resistance_to_nearest_5_percent": null, "conductivity_mass_300K_in_electron_masses": 0.89, "conductivity_mass_by_axis_300K_in_electron_masses": {"a": 0.64, "b": 0.77, "c": 1.9}, "density_of_states_mass_of_all_valleys_300K_in_electron_masses": 1.5, "effective_density_of_states_300K_1e19_per_cm3": 4.8, "modelled_seebeck_coefficient_at_1e18_per_cm3_300K_microvolt_per_K": 500, "modelled_highest_power_factor_300K_microwatt_per_cm_K2": 15, "electronic_permittivity": 4.8, "static_permittivity": 10.4, "highest_phonon_energy_meV": 137}, "ground_state": {"method": "r²SCAN", "program": "our DFT code", "energy_above_hull_meV_per_atom": 0, "magnetic_order": "none"}, "notes_on_the_results": {"notes": ["Along at least one direction, the mobility isn't converged.", "Of the holes, 96% lie in two valleys near k = (0, 0.67, 0) in the cell's reciprocal vectors and 4% in two valleys near k = (0, 0, 0.46) in the cell's reciprocal vectors (94 meV further from the gap). HSE06 can misplace one valley against another by 0.1 eV, which could change the mobility severalfold. The valleys' places and number are PBEsol's.", "The acoustic phonons (the three lowest branches) cause about 10% of the resistance, as found by a run with them alone.", "The permittivities are PBEsol's, with its gap widened by 1.47 eV, as much as HSE06 widens it between PBEsol's edges. 1/ε∞ − 1/ε₀, together with the polar phonons' energy, sets how strongly those of long wavelength scatter. At shorter wavelengths the scattering keeps more of PBEsol's own screening.", "The Seebeck coefficient and the power factor are from a model with these carriers alone, in which the conductivity is a power of the energy, fitted to the Boltzmann equation's solution. The power factor is the highest within the doping that the model covers, at about 6 × 10¹⁹ per cm³. The model leaves out scattering by dopants, screening by their carriers, and phonon drag. In our tests on 19 samples of seven crystals, within the doping that it covers, it gave 0.3 to 1.4 times the measured Seebeck coefficients, and typically 0.8 times. It gave 1.2 to 6 times four measured power factors. Whether a crystal with so wide a gap can be doped that far isn't calculated. With a third as many wavevectors the power factor is 16% higher.", "With PBEsol's own bands (conductivity mass 0.91 mₑ) and electronic permittivity (5.4), the mobility would be about the same. With a third as many wavevectors for the carriers, the mobility is 25% higher, so a finer mesh would probably lower it further. That is for the mean. The coarser mesh gives 100 along a, 110 along b and 56 along c, so the mobility isn't converged in at least one direction. That coarser mesh, or one like it, gave the acoustic phonons' share and the values on PBEsol's own bands, which may be far off, so the share isn't among the values."]}, "run_times": {"this_property": ["ABINIT, PBEsol search for band valleys with its ground state (12 atoms): 23 min on 32 vCPUs (AMD EPYC).", "ABINIT, PBEsol DFPT electron–phonon coupling with its ground state and iterative Boltzmann mobilities (12 atoms, 36-point q-mesh, k-meshes up to 22×22×16 near the band edge): 4.2 h on 60 vCPUs (AMD EPYC)."]}}